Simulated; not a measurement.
{"material": "amorphous Si₅₃Al₄₀Ba₇ oxynitride with 10% N", "family": "silicate glasses and oxynitrides", "design": {"base": "Si", "second": "Ba", "second_percent": 7, "third": "Al", "third_percent": 40, "fourth": null, "fourth_percent": 0, "nitrogen": 10}, "nominal_atomic_percent": {"Al": 15.11, "Ba": 2.64, "N": 6.22, "O": 56.01, "Si": 20.02}, "method": "The learned potential PET-MAD-S 1.6 cooled 6 melts of about 100 atoms (starting temperature 3700 to 4300 K) at 82 to 94 K/ps, with its pressure corrected to DFT's, to 45% of their starting temperature, and then to 300 K in a few ps. r²SCAN+rVV10 then relaxed each glass's atoms and volume at 0 K. Springs kept the hot anions from pairing. So fast a quench leaves more disorder than a real glass has, and the composition may really crystallise or unmix. VASP then calculated the cells in r²SCAN+rVV10 at one k-point, without spin. A cell counts as relaxed if no force is over 0.15 eV/Å. A learned potential proposes how the ions follow a strain or a field, and directions in which it slides are pinned. That can leave one cell's modulus a fifth too high. The moduli are Voigt's averages, an upper bound. Neighbours are counted within 1.32 times the cation's usual distance to its three nearest anions, and their means are over the cations. The mean bond length averages each kind of bond's median. The formation energy is from the elements' crystals and molecules, whose runs had their own cutoff and k-meshes, with no correction. The electrons' responses are plain r²SCAN's. The spectrum is of independent electrons on a finer mesh, with the empty bands raised by HSE06's shift. Tauc's line is fitted where α is 30,000 to 200,000 per cm, and no gap is given where it ends well below the cells' lowest transitions. The index is at 633 nm, from ε∞ in a finite field, with that spectrum's dispersion.", "check_against_measurements": {"summary": "Against measurements on dense films and bulk glasses of oxides and oxynitrides, this method's mean error, and its root-mean-square error in a change, were: density 1% low and 5% (45 cases); Young's modulus 18% low and 21% (29 cases); index 1% high and 3% (34 cases); dielectric constant κ 3% low and 37% (76 cases); Tauc gap 13% low and 23% (31 cases, and 1 with no value). Over amorphous materials of all sorts, they were 1% high and 2% for 50 bond lengths, and 1% high and 13% for 53 coordination numbers. No formation energy or thermal conductivity was compared.", "properties": {"density": {"bar": "met", "least_change_taken_as_resolved": "12%"}, "Young's modulus": {"bar": "missed, with an error in a change of 21% (23% among films), against a bar of 11% and 64% for predicting no change", "least_change_taken_as_resolved": "26%"}, "refractive index": {"bar": "missed, with an error in a change of 4.1% among films, against a bar of 3.5% and 19% for predicting no change", "least_change_taken_as_resolved": "7%"}, "dielectric constant κ": {"bar": "missed, with an error in a change of 37% (45% among films), against a bar of 15% and 90% for predicting no change", "least_change_taken_as_resolved": "57%"}, "Tauc gap": {"bar": "missed, with an error in a change of 23%, against a bar of 9% and 39% for predicting no change", "least_change_taken_as_resolved": "26%"}, "mean bond length": {"bar": "missed, with an error in a change of 2.7% among films, against a bar of 2% and 22% for predicting no change", "least_change_taken_as_resolved": "4%"}, "mean coordination number": {"bar": "missed, with an error in a change of 13% (15% among films), against a bar of 10% and 69% for predicting no change", "least_change_taken_as_resolved": "17%"}}}, "density_g_per_cm3": {"mean": 2.941, "standard_error": 0.057, "cells": 6}, "youngs_modulus_gpa": {"mean": 93.354, "standard_error": 4.481, "cells": 6}, "refractive_index": {"mean": 1.614, "standard_error": 0.014, "cells": 4}, "static_dielectric_constant": {"mean": 6.741, "standard_error": 0.235, "cells": 4}, "tauc_gap_ev": {"mean": 6.021, "standard_error": 0.124, "cells": 4}, "mean_coordination": {"mean": 4.396, "standard_error": 0.038, "cells": 6}, "mean_bond_length_angstrom": {"mean": 1.862, "standard_error": 0.015, "cells": 6}, "formation_energy_ev_per_atom": {"mean": -2.871, "standard_error": 0.009, "cells": 6}, "reuss_lower_bound_on_youngs_modulus_gpa": 85.176, "neighbours": {"Al": {"N": {"number": 0.418, "median_distance_angstrom": 1.86}, "O": {"number": 3.802, "median_distance_angstrom": 1.78}}, "Ba": {"N": {"number": 0.625, "median_distance_angstrom": 3.012}, "O": {"number": 7.5, "median_distance_angstrom": 2.893}}, "N": {"Al": {"number": 1.027, "median_distance_angstrom": 1.86}, "Ba": {"number": 0.27, "median_distance_angstrom": 3.012}, "Si": {"number": 1.946, "median_distance_angstrom": 1.708}}, "O": {"Al": {"number": 1.027, "median_distance_angstrom": 1.78}, "Ba": {"number": 0.356, "median_distance_angstrom": 2.893}, "Si": {"number": 1.223, "median_distance_angstrom": 1.63}}, "Si": {"N": {"number": 0.6, "median_distance_angstrom": 1.708}, "O": {"number": 3.433, "median_distance_angstrom": 1.63}}}, "spectrum": {"note": "Near and below the gap it includes the defect states that so fast a quench leaves.", "photon_energy_ev": [5.0, 5.5, 6.0, 6.5, 7.0, 7.5, 8.0, 8.5, 9.0], "epsilon_2": [0.003, 0.01, 0.031, 0.089, 0.212, 0.406, 0.715, 0.974, 1.316]}, "notes_on_the_results": {"remarks": ["HSE06's highest filled and lowest empty levels at Γ, which may be a defect's, lie 5.48, 4.97, 4.79, 5.26 eV apart in the cells. It puts the six levels on each side of the gap 1.03 eV further apart, on average, than r²SCAN does.", "Tauc's line is fitted to the cells' mean r²SCAN spectrum of independent electrons, raised by that much, where α is 30,000 to 200,000 cm⁻¹. α first reaches 10,000 cm⁻¹ at 6.25 eV and 100,000 cm⁻¹ at 7.65 eV.", "The cells' own indices are 1.601, 1.612, 1.653, 1.590, and those cells' mean density is 2.915 g/cm³."]}, "run_times": ["melt and quench on the learned potential PET-MAD-S 1.6 (with VASP's single points, to correct its pressure), 6 runs (96 to 103 atoms): 6,556 to 7,906 s each on 4 vCPUs (AMD EPYC).", "r²SCAN+rVV10 relaxation in VASP, 6 runs (96 to 103 atoms): 332 to 1,507 s each on 16 vCPUs (AMD EPYC).", "r²SCAN response to a field in VASP, 4 runs (98 to 103 atoms): 1,037 to 2,623 s each on 16 vCPUs (AMD EPYC, Intel Xeon).", "r²SCAN+rVV10 force constants in VASP, 4 runs (98 to 103 atoms): 447 to 1,195 s each on 16 vCPUs (AMD EPYC, Intel Xeon).", "r²SCAN+rVV10 elastic constants in VASP, 6 runs (96 to 103 atoms): 659 to 1,366 s each on 16 vCPUs (AMD EPYC, Intel Xeon).", "HSE06 levels in VASP, 4 runs (98 to 103 atoms): 109 to 432 s each on 16 vCPUs (AMD EPYC).", "r²SCAN optical spectrum in VASP, 4 runs (98 to 103 atoms): 516 to 1,350 s each on 16 vCPUs (AMD EPYC)."]}